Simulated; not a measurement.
{"series": "A film of a tetragonal (P4mm) perovskite-type crystal (001), 17 cation planes thick, ending in BO₂, at the polar bulk's lattice, on SrO-ended SrRuO₃(001) and under Al(001)", "what_changes": "the film", "about": "These values are gathered from the members' own records, and the series may have further members that aren't given here. A pair of members is compared in the methods that have both. The methods disagree on it if two put it in opposite orders, each by more than any stated margin, and it's otherwise too close to tell if one is within that margin. Signs are counted likewise. A percentage is null where the mean size is within the margin. Agreement between methods doesn't show that they're right.", "quantities": [{"quantity": "the electron barrier at the top electrode, with the polarisation pointing away from it, with HSE06's band edges, in eV", "methods_and_checks": ["Each is a shorted, periodic stack at 0 K, relaxed in r²SCAN+rVV10 in VASP from one domain, with interfaces that the learned potential PET-MAD proposed. The other methods are single points on that structure. The electrodes are strained onto the film, by amounts and in cells that can differ between members. An alloy is one ordered arrangement. A stack with an electrode of pure Fe, Co or Ni has collinear spin, and any other has no spin, even if it's magnetic. A barrier is the distance from the Fermi level to the film's band edge, extrapolated to its outermost cations along the straight line of the electrostatic potential at its middle's atoms, whose slope is the field. In a polar (001) fluorite that line is fitted with a tail from each face, which falls to 31% a plane, so its field is the one that the middle would have without the faces' distortions. The values with HSE06's edges are r²SCAN+rVV10's, moved by HSE06's shift of the edge in the film's bulk, so for one bulk their changes are r²SCAN+rVV10's own. These ideal interfaces miss our marks against measured ones, which are rough, oxidised and full of defects. Our 52 barriers with HSE06's edges are a mean of 0.6 eV (28%) off, counting three that we couldn't calculate as wholly wrong, and their changes between electrodes 0.47 eV (94%), with 71% of signs right. In GaN the Fermi level always came out too near the valence band, by up to 1.2 eV. In our own tests, HSE06 in the whole stack differed from its edges alone by a mean of 0.15 eV, and by up to 0.7 (25%). An electrode twice as thick moved two stacks' barriers by up to 0.07 eV (3%), and Quantum ESPRESSO matched VASP's PBEsol barriers to a mean of 0.01 eV (under 1%). Faces of nearly the same energy can have very different barriers, and the search can miss a lower one. Between HfO₂, Hf₀.₅Zr₀.₅O₂ and ZrO₂ on one electrode, beyond the usual shift between those films, 30% of the barriers differed by over 0.25 eV (14% of their mean), and the worst by 2.5 eV, which can reverse the change on switching. So such a difference may come from the face that was found, and not from the film or electrode."]}, {"quantity": "the electron barrier at the top electrode, with the polarisation pointing away from it, in eV", "methods_and_checks": ["Each is a shorted, periodic stack at 0 K, relaxed in r²SCAN+rVV10 in VASP from one domain, with interfaces that the learned potential PET-MAD proposed. The other methods are single points on that structure. The electrodes are strained onto the film, by amounts and in cells that can differ between members. An alloy is one ordered arrangement. A stack with an electrode of pure Fe, Co or Ni has collinear spin, and any other has no spin, even if it's magnetic. A barrier is the distance from the Fermi level to the film's band edge, extrapolated to its outermost cations along the straight line of the electrostatic potential at its middle's atoms, whose slope is the field. In a polar (001) fluorite that line is fitted with a tail from each face, which falls to 31% a plane, so its field is the one that the middle would have without the faces' distortions. These ideal interfaces miss our marks against measured ones, which are rough, oxidised and full of defects. Our 52 barriers with HSE06's edges are a mean of 0.6 eV (28%) off, counting three that we couldn't calculate as wholly wrong, and their changes between electrodes 0.47 eV (94%), with 71% of signs right. In GaN the Fermi level always came out too near the valence band, by up to 1.2 eV. In our own tests, HSE06 in the whole stack differed from its edges alone by a mean of 0.15 eV, and by up to 0.7 (25%). An electrode twice as thick moved two stacks' barriers by up to 0.07 eV (3%), and Quantum ESPRESSO matched VASP's PBEsol barriers to a mean of 0.01 eV (under 1%). Faces of nearly the same energy can have very different barriers, and the search can miss a lower one. Between HfO₂, Hf₀.₅Zr₀.₅O₂ and ZrO₂ on one electrode, beyond the usual shift between those films, 30% of the barriers differed by over 0.25 eV (14% of their mean), and the worst by 2.5 eV, which can reverse the change on switching. So such a difference may come from the face that was found, and not from the film or electrode."], "members": [{"member": "BaTiO₃", "note": "Its cell has 16 Å², with an electrode strained by up to 1%. Polarised upwards: Its polarisation reversed. It has doubts on a distorted electrode, the k-mesh and spin. ", "r²SCAN+rVV10": -0.29, "PBEsol": -0.29, "LDA": -0.29, "RPBE": -0.28, "TASK": -0.28}, {"member": "PbTiO₃", "note": "Its cell has 15 Å², with an electrode strained by up to 3%. Polarised upwards: Its polarisation reversed. The film is reconstructed at both faces, which can move a barrier by several tenths of an eV. It has doubts on a distorted electrode and the k-mesh. ", "r²SCAN+rVV10": -0.12, "PBEsol": -0.13, "LDA": -0.13, "RPBE": -0.12, "TASK": -0.11}], "agreement": {"margin": 0.05, "all methods": {"on_each_member's_sign": {"agree": 2, "disagree": 0}, "on_each_pair's_order": {"agree": 1, "disagree": 0}}, "PBEsol against r²SCAN+rVV10": {"on_each_member's_sign": {"agree": 2, "disagree": 0}, "on_each_pair's_order": {"agree": 1, "disagree": 0}, "mean_difference": -0.005, "mean_absolute_difference_as_percent_of_the_mean_size": 2.4, "mean_absolute_difference_in_changes_between_members_as_percent_of_their_mean_size": 5.9}, "LDA against r²SCAN+rVV10": {"on_each_member's_sign": {"agree": 2, "disagree": 0}, "on_each_pair's_order": {"agree": 1, "disagree": 0}, "mean_difference": -0.005, "mean_absolute_difference_as_percent_of_the_mean_size": 2.4, "mean_absolute_difference_in_changes_between_members_as_percent_of_their_mean_size": 5.9}, "RPBE against r²SCAN+rVV10": {"on_each_member's_sign": {"agree": 2, "disagree": 0}, "on_each_pair's_order": {"agree": 1, "disagree": 0}, "mean_difference": 0.005, "mean_absolute_difference_as_percent_of_the_mean_size": 2.4, "mean_absolute_difference_in_changes_between_members_as_percent_of_their_mean_size": 5.9}, "TASK against r²SCAN+rVV10": {"on_each_member's_sign": {"agree": 2, "disagree": 0}, "on_each_pair's_order": {"agree": 1, "disagree": 0}, "mean_difference": 0.01, "mean_absolute_difference_as_percent_of_the_mean_size": 4.9, "mean_absolute_difference_in_changes_between_members_as_percent_of_their_mean_size": 0.0}}}, {"quantity": "the upward polarisation in the film's middle, as a share of the bulk's at the same strain, after relaxing from the upward state", "methods_and_checks": ["Each is a shorted, periodic stack at 0 K, relaxed in r²SCAN+rVV10 in VASP from one domain, with interfaces that the learned potential PET-MAD proposed. The other methods are single points on that structure. The electrodes are strained onto the film, by amounts and in cells that can differ between members. An alloy is one ordered arrangement. A stack with an electrode of pure Fe, Co or Ni has collinear spin, and any other has no spin, even if it's magnetic. The barriers' changes on switching also miss our mark. Eight are a mean of 0.7 eV (130%) from measured ones, which is worse than guessing no change. SrRuO₃'s screening length on BaTiO₃ is 2.1 and 3.4 times two measured ones. An electrode twice as thick moved two stacks' changes by 0.05 eV (14 and 10%). Faces of nearly the same energy can have very different barriers, and the search can miss a lower one. Between HfO₂, Hf₀.₅Zr₀.₅O₂ and ZrO₂ on one electrode, beyond the usual shift between those films, 30% of the barriers differed by over 0.25 eV (14% of their mean), and the worst by 2.5 eV, which can reverse the change on switching. So such a difference may come from the face that was found, and not from the film or electrode."], "members": [{"member": "BaTiO₃", "note": "Its cell has 16 Å², with an electrode strained by up to 1%. Polarised upwards: Its polarisation reversed. It has doubts on a distorted electrode, the k-mesh and spin. ", "r²SCAN+rVV10": -1.08}, {"member": "PbTiO₃", "note": "Its cell has 15 Å², with an electrode strained by up to 3%. Polarised upwards: Its polarisation reversed. The film is reconstructed at both faces, which can move a barrier by several tenths of an eV. It has doubts on a distorted electrode and the k-mesh. ", "r²SCAN+rVV10": -0.97}]}, {"quantity": "the downward polarisation in the film's middle, as a share of the bulk's at the same strain, after relaxing from the downward state", "methods_and_checks": ["Each is a shorted, periodic stack at 0 K, relaxed in r²SCAN+rVV10 in VASP from one domain, with interfaces that the learned potential PET-MAD proposed. The other methods are single points on that structure. The electrodes are strained onto the film, by amounts and in cells that can differ between members. An alloy is one ordered arrangement. A stack with an electrode of pure Fe, Co or Ni has collinear spin, and any other has no spin, even if it's magnetic. The barriers' changes on switching also miss our mark. Eight are a mean of 0.7 eV (130%) from measured ones, which is worse than guessing no change. SrRuO₃'s screening length on BaTiO₃ is 2.1 and 3.4 times two measured ones. An electrode twice as thick moved two stacks' changes by 0.05 eV (14 and 10%). Faces of nearly the same energy can have very different barriers, and the search can miss a lower one. Between HfO₂, Hf₀.₅Zr₀.₅O₂ and ZrO₂ on one electrode, beyond the usual shift between those films, 30% of the barriers differed by over 0.25 eV (14% of their mean), and the worst by 2.5 eV, which can reverse the change on switching. So such a difference may come from the face that was found, and not from the film or electrode."], "members": [{"member": "BaTiO₃", "note": "Its cell has 16 Å², with an electrode strained by up to 1%. Polarised upwards: Its polarisation reversed. It has doubts on a distorted electrode, the k-mesh and spin. ", "r²SCAN+rVV10": 1.09}, {"member": "PbTiO₃", "note": "Its cell has 15 Å², with an electrode strained by up to 3%. Polarised upwards: Its polarisation reversed. The film is reconstructed at both faces, which can move a barrier by several tenths of an eV. It has doubts on a distorted electrode and the k-mesh. ", "r²SCAN+rVV10": 0.97}]}]}